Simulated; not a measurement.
{"formula": "Mn3OF5", "space_group": "Cm", "property": "relaxed structure and formation energy", "method": {"name": "r²SCAN+U (U = 1.7 eV on Mn)", "program": "dft", "known_error": "On oxides and halides with a U in our tests, it missed measured formation enthalpies by 0.03 eV per atom and volumes by 1% on average. Its competing phases and elements may have used any of our builds. Put on one zero, their energies agreed within 0.13 meV per atom in nine of ten, but about one magnetic run in fifty ended in another state."}, "notes": ["A learned potential took the relaxation's first steps, and DFT finished it. No distortion of lower symmetry was looked for, except any that an order of spins or orbitals brings, so the crystal may be unstable against one.", "The hull is built from a list of measured and predicted phases of these elements, in the same method. Most of those were relaxed by a learned potential and then loosely by DFT, which in a few left the potential's cell as it was.", "The energies of the metals with a U, and of O₂, F₂ and Cl₂, each have a shift that is fitted to measured formation enthalpies.", "In our tests on fluorides of Cr and Co, the method favoured the metal's higher valence by about 0.2 eV per metal atom, which bears on the energy above the hull.", "A label such as Mn1 counts that element's sites, in the structure's order.", "The formation energy is relative to Mn's fitted energy, O₂'s fitted energy and F₂'s fitted energy.", "In our tests on five chlorides and bromides, the gap in r²SCAN with a U was up to 1.5 eV too narrow. We have tested no fluoride, whose gap may be several eV too narrow.", "r²SCAN+U can choose the wrong magnetic order, or give one to a crystal that really has none."], "caution": "Some of these results are doubtful; see the notes after them.", "structure": {"cell": {"a": 9.293, "b": 6.934, "c": 7.376, "beta": 109.97}, "sites": [["Mn", "2a", 0, 0, 0], ["Mn", "2a", 0.0032, 0, 0.5181], ["Mn", "2a", 0.3186, 0, 0.8566], ["Mn", "2a", 0.3339, 0, 0.3304], ["Mn", "2a", 0.6484, 0, 0.1849], ["Mn", "2a", 0.6586, 0, 0.6817], ["O", "2a", 0.1131, 0, 0.8098], ["O", "2a", 0.4148, 0, 0.1358], ["F", "2a", 0.2515, 0, 0.5482], ["F", "2a", 0.5391, 0, 0.8742], ["F", "2a", 0.7689, 0, 0.4809], ["F", "2a", 0.8888, 0, 0.209], ["F", "4b", 0.1644, 0.1946, 0.1935], ["F", "4b", 0.3284, 0.304, 0.8388], ["F", "4b", 0.4954, 0.1932, 0.4941]], "relaxed_in": "r²SCAN+U (U = 1.7 eV on Mn)", "before_relaxation": {"source": "a calculated one from the Materials Project", "space_group": "Cm", "cell": {"a": 9.411, "b": 7.074, "c": 7.505, "beta": 110.58}, "sites": [["Mn", "2a", 0, 0, 0], ["Mn", "2a", 0.0007, 0, 0.5212], ["Mn", "2a", 0.3187, 0, 0.8556], ["Mn", "2a", 0.3324, 0, 0.3295], ["Mn", "2a", 0.6488, 0, 0.1768], ["Mn", "2a", 0.658, 0, 0.6774], ["O", "2a", 0.1077, 0, 0.8102], ["O", "2a", 0.4185, 0, 0.1295], ["F", "2a", 0.2424, 0, 0.5502], ["F", "2a", 0.5397, 0, 0.8688], ["F", "2a", 0.7638, 0, 0.4734], ["F", "2a", 0.8924, 0, 0.2107], ["F", "4b", 0.1615, 0.1967, 0.1821], ["F", "4b", 0.3286, 0.3077, 0.839], ["F", "4b", 0.4923, 0.1966, 0.501]]}}, "values": {"formation_energy_eV_per_atom": -2.722, "energy_above_hull_meV_per_atom": 45, "band_gap_eV": 0.19, "gap_is_direct": false, "least_direct_gap_eV": 0.3, "density_g_per_cm3": 4.1, "volume_Å3_per_atom": 12.41, "magnetic_order": "ferrimagnetic", "kind_of_order_is_decided_in_this_method": true, "net_moment_μB_per_formula_unit": 9.0, "dimensions_of_bonding": 3, "is_polar": true, "nearest_neighbours_Å": {"Mn–O": 1.82, "Mn–F": 2.0}, "neighbours": {"Mn1, Mn2 and Mn4": "1 O at 1.83 to 2.04 Å and 5 F at 2.00 to 2.24 Å [MnOF₅ octahedron, angles 75 to 105°]", "Mn3": "2 O at 1.82 and 1.94 Å and 4 F (1 at 2.01, 2 at 2.12 and 1 at 2.14 Å) [MnO₂F₄ octahedron, uneven bonds, angles 81 to 106°]", "Mn5": "1 O at 2.08 Å and 5 F at 2.09 to 2.18 Å [MnOF₅ octahedron, angles 74 to 110°]", "Mn6": "6 F at 2.07 to 2.14 Å [MnF₆ octahedron, angles 78 to 101°]", "O1 and O2": "3 Mn at 1.82 to 2.08 Å", "F1, F5, F6 and F7": "3 Mn at 2.00 to 2.24 Å", "F2 and F3": "3 Mn at 2.01 to 2.17 Å", "F4": "3 Mn (1 at 2.13, 1 at 2.16 and 1 at 2.18 Å)"}, "shortest_distances_of_other_pairs_Å": {"Mn–Mn": 3.13}, "lowest_mixture_of_other_formulas": [{"formula": "MnF2", "space_group": "P4_2/mnm", "share_of_atoms": 0.833, "formation_energy_eV_per_atom": -2.953, "structure_is_from": "the Materials Project"}, {"formula": "MnO2", "space_group": "P4_2/mnm", "share_of_atoms": 0.167, "formation_energy_eV_per_atom": -1.836, "structure_is_from": "the Materials Project"}], "energy_above_that_mixture_meV_per_atom": 45}, "notes_on_the_results": {"notes": ["Through their 1 O and 5 F, Mn1, Mn2, Mn4 and Mn5 each share edges with 2 Mn, and corners with 8 Mn (Mn–O/F–Mn 122 to 143°). Through its 2 O and 4 F, Mn3 shares edges with 2 Mn, and corners with 8 Mn (Mn–O/F–Mn 129 to 143°). Through its 6 F, Mn6 shares edges with 2 Mn, and corners with 8 Mn (Mn–F–Mn 122 to 137°).", "Another structure of this formula, one from the Materials Project in space group C2/m, lies 24 meV per atom below the crystal. That structure has a formation energy of −2.746 eV per atom and 12.5 Å³ per atom, and is listed with 18 atoms in its primitive cell. On its own mesh of k-points, that structure's gap is 1.2 eV in r²SCAN+U (a full calculation may find another magnetic order, and a gap that differs by about 1 eV).", "Occupations of the d shells' natural orbitals, out of 1 for each spin, with U = 1.7 eV on Mn: Mn1, majority 1.00 × 2, 0.99 × 2, 0.95 and minority 0.09, 0.06, 0.03 × 2, 0.02; Mn2, majority 1.00 × 2, 0.99 × 2, 0.95 and minority 0.09, 0.06, 0.03, 0.02 × 2; Mn3, majority 1.00 × 2, 0.99, 0.96, 0.56 and minority 0.19, 0.11, 0.08, 0.06, 0.05; Mn4, majority 1.00, 0.99 × 3, 0.58 and minority 0.17, 0.09, 0.07, 0.06, 0.03. Other sites are left out.", "The electrons with a U may settle in several states, and this is the lowest that a search found in this cell.", "The band gap is indirect, from a point near k = (0, 0.37, 0) to the zone-boundary point k = (1, 0, −0.5). Both edges of the gap belong to the majority spin. The least direct gap within one spin lies at the zone-boundary point k = (0.5, 0.5, 0). Here k is in the reciprocal axes of the conventional cell."]}, "run_times": {"relaxation_and_ground_state": ["The learned potential PET-OMat, first guess at the structure, which DFT may not use (18 atoms): 9 s on 4 vCPUs (AMD EPYC).", "r²SCAN+U single point, 26 runs (18 atoms, spin-polarised): from 19 s to 57 s (both of those: 60 k-points, light settings) on 4 vCPUs, summing to 14 min.", "r²SCAN+U single point, 35 runs (spin-polarised): from 7 s (18 atoms, 72 k-points, light settings) to 4.6 min (18 atoms, 192 k-points) on 16 vCPUs, summing to 21 min.", "r²SCAN+U search for the lowest filling of the orbitals, 2 runs (18 atoms, 16 k-points, spin-polarised, light settings): 36 to 64 s each on 4 vCPUs (Intel Xeon).", "r²SCAN+U relaxation, 6 runs (18 atoms, spin-polarised): from 36 s (192 k-points, 7 steps) to 1.8 min (192 k-points, 8 steps) on 16 vCPUs, summing to 6.3 min.", "r²SCAN+U single point with band energies, 3 runs (18 atoms, 192 k-points, spin-polarised): from 38 s (bands at 9 k-points) to 79 s (bands at 171 k-points) on 16 vCPUs (Intel Xeon), summing to 3.2 min.", "Together these used 9.1 vCPU-hours."]}}